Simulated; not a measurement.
{"series": "Fluorite oxides with 2 Y on cation sites and 1 anion vacancy, in a cell of 32 formula units, as a (111) film at 0% strain", "what_changes": "the host", "about": "These values are gathered from the members' own records, and the series may have further members that aren't given here. A pair of members is compared in the methods that have both. The methods disagree on it if two put it in opposite orders, each by more than any stated margin, and it's otherwise too close to tell if one is within that margin. Signs are counted likewise. A percentage is null where the mean size is within the margin. Agreement between methods doesn't show that they're right.", "quantities": [{"quantity": "the monoclinic (P2₁/c) phase's energy over that of the polar phase in the film's named orientation, in meV per formula unit", "methods_and_checks": ["DFT, from structures that the learned potential PET-MAD proposed. Each semilocal functional has its own relaxations, and any other method is a single point on those of r²SCAN+rVV10. A film is a bulk cell, strained from its own composition's stress-free polar phase. This phase takes its lowest orientation on that plane in r²SCAN+rVV10, while the polar one that it's set against isn't turned. The other methods mostly keep that orientation, which needn't be their lowest. The nearest checks against measurements follow, for r²SCAN+rVV10. The tetragonal phase's energy over the monoclinic's at 0 K, against the heats of that change in hot HfO2 and ZrO2: 28% too high on 2 values (mark 30%); the change is 98% off. This missed our marks. Whether the dopants with which one lab found a high remanent polarisation (Y, La, Sr, Ba, Nd, Sm and Er) favour polar over monoclinic HfO2, at 6.25%, more than those with a low one (Al, Ga, In, Mg, Co and Ni): 42 of 42 pairs go the right way. This met our marks. The order within either group wasn't tested. Which way HfO2's phases move with more Y, Sr, Ba, Mg or Ce, against experiment: 5 of 6 go the right way. This met our marks. The wrong one is Mg's."]}, {"quantity": "the tetragonal (P4₂/nmc) phase's energy over that of the polar phase in the film's named orientation, in meV per formula unit", "methods_and_checks": ["DFT, from structures that the learned potential PET-MAD proposed. Each semilocal functional has its own relaxations, and any other method is a single point on those of r²SCAN+rVV10. A film is a bulk cell, strained from its own composition's stress-free polar phase. This phase takes its lowest orientation on that plane in r²SCAN+rVV10, while the polar one that it's set against isn't turned. The other methods mostly keep that orientation, which needn't be their lowest. The nearest checks against measurements follow, for r²SCAN+rVV10. The tetragonal phase's energy over the monoclinic's at 0 K, against the heats of that change in hot HfO2 and ZrO2: 28% too high on 2 values (mark 30%); the change is 98% off. This missed our marks. Whether the dopants with which one lab found a high remanent polarisation (Y, La, Sr, Ba, Nd, Sm and Er) favour polar over monoclinic HfO2, at 6.25%, more than those with a low one (Al, Ga, In, Mg, Co and Ni): 42 of 42 pairs go the right way. This met our marks. The order within either group wasn't tested. Which way HfO2's phases move with more Y, Sr, Ba, Mg or Ce, against experiment: 5 of 6 go the right way. This met our marks. The wrong one is Mg's."], "members": [{"member": "Hf0.5Zr0.5O2", "r²SCAN+rVV10": 21.4, "r²SCAN": 26.3, "PBEsol": 20.1, "LDA": 5.2, "HSE06": 24.3}, {"member": "HfO2", "r²SCAN+rVV10": 40.3, "r²SCAN": 41.5, "PBEsol": 36.6, "LDA": 28.4, "HSE06": 38.6}, {"member": "ZrO2", "r²SCAN+rVV10": -0.5, "r²SCAN": 5.5, "PBEsol": 0.0, "LDA": -18.5, "HSE06": 6.5}], "agreement": {"margin": 2.0, "all methods": {"on_each_member's_sign": {"agree": 2, "disagree": 1}, "on_each_pair's_order": {"agree": 3, "disagree": 0}}, "r²SCAN against r²SCAN+rVV10": {"on_each_member's_sign": {"agree": 2, "disagree": 0, "too_close_to_tell": 1}, "on_each_pair's_order": {"agree": 3, "disagree": 0}, "mean_difference": 4.03, "mean_absolute_difference_as_percent_of_the_mean_size": 19.5, "mean_absolute_difference_in_changes_between_members_as_percent_of_their_mean_size": 11.8}, "PBEsol against r²SCAN+rVV10": {"on_each_member's_sign": {"agree": 2, "disagree": 0, "too_close_to_tell": 1}, "on_each_pair's_order": {"agree": 3, "disagree": 0}, "mean_difference": -1.5, "mean_absolute_difference_as_percent_of_the_mean_size": 8.8, "mean_absolute_difference_in_changes_between_members_as_percent_of_their_mean_size": 10.3}, "LDA against r²SCAN+rVV10": {"on_each_member's_sign": {"agree": 2, "disagree": 0, "too_close_to_tell": 1}, "on_each_pair's_order": {"agree": 3, "disagree": 0}, "mean_difference": -15.4, "mean_absolute_difference_as_percent_of_the_mean_size": 74.1, "mean_absolute_difference_in_changes_between_members_as_percent_of_their_mean_size": 15.0}, "HSE06 against r²SCAN+rVV10": {"on_each_member's_sign": {"agree": 2, "disagree": 0, "too_close_to_tell": 1}, "on_each_pair's_order": {"agree": 3, "disagree": 0}, "mean_difference": 2.73, "mean_absolute_difference_as_percent_of_the_mean_size": 18.6, "mean_absolute_difference_in_changes_between_members_as_percent_of_their_mean_size": 21.3}}}, {"quantity": "the best-oriented polar phase's energy over that of the polar phase in the film's named orientation, in meV per formula unit", "methods_and_checks": ["DFT, from structures that the learned potential PET-MAD proposed. Each semilocal functional has its own relaxations, and any other method is a single point on those of r²SCAN+rVV10. A film is a bulk cell, strained from its own composition's stress-free polar phase. This phase takes its lowest orientation on that plane in r²SCAN+rVV10, while the polar one that it's set against isn't turned. The other methods mostly keep that orientation, which needn't be their lowest. The nearest checks against measurements follow, for r²SCAN+rVV10. The tetragonal phase's energy over the monoclinic's at 0 K, against the heats of that change in hot HfO2 and ZrO2: 28% too high on 2 values (mark 30%); the change is 98% off. This missed our marks. Whether the dopants with which one lab found a high remanent polarisation (Y, La, Sr, Ba, Nd, Sm and Er) favour polar over monoclinic HfO2, at 6.25%, more than those with a low one (Al, Ga, In, Mg, Co and Ni): 42 of 42 pairs go the right way. This met our marks. The order within either group wasn't tested. Which way HfO2's phases move with more Y, Sr, Ba, Mg or Ce, against experiment: 5 of 6 go the right way. This met our marks. The wrong one is Mg's."], "members": [{"member": "Hf0.5Zr0.5O2", "r²SCAN+rVV10": 0.0, "r²SCAN": 0.0, "PBEsol": 0.0, "LDA": 0.0, "HSE06": 0.0}, {"member": "HfO2", "r²SCAN+rVV10": 0.0, "r²SCAN": 0.0, "PBEsol": 0.0, "LDA": 0.0, "HSE06": 0.0}, {"member": "ZrO2", "r²SCAN+rVV10": 0.0, "r²SCAN": 0.0, "PBEsol": 0.0, "LDA": 0.0, "HSE06": 0.0}], "agreement": {"margin": 2.0, "all methods": {"on_each_member's_sign": {"agree": 0, "disagree": 0, "too_close_to_tell": 3}, "on_each_pair's_order": {"agree": 0, "disagree": 0, "too_close_to_tell": 3}}, "r²SCAN against r²SCAN+rVV10": {"on_each_member's_sign": {"agree": 0, "disagree": 0, "too_close_to_tell": 3}, "on_each_pair's_order": {"agree": 0, "disagree": 0, "too_close_to_tell": 3}, "mean_difference": 0.0, "mean_absolute_difference_as_percent_of_the_mean_size": null, "mean_absolute_difference_in_changes_between_members_as_percent_of_their_mean_size": null}, "PBEsol against r²SCAN+rVV10": {"on_each_member's_sign": {"agree": 0, "disagree": 0, "too_close_to_tell": 3}, "on_each_pair's_order": {"agree": 0, "disagree": 0, "too_close_to_tell": 3}, "mean_difference": 0.0, "mean_absolute_difference_as_percent_of_the_mean_size": null, "mean_absolute_difference_in_changes_between_members_as_percent_of_their_mean_size": null}, "LDA against r²SCAN+rVV10": {"on_each_member's_sign": {"agree": 0, "disagree": 0, "too_close_to_tell": 3}, "on_each_pair's_order": {"agree": 0, "disagree": 0, "too_close_to_tell": 3}, "mean_difference": 0.0, "mean_absolute_difference_as_percent_of_the_mean_size": null, "mean_absolute_difference_in_changes_between_members_as_percent_of_their_mean_size": null}, "HSE06 against r²SCAN+rVV10": {"on_each_member's_sign": {"agree": 0, "disagree": 0, "too_close_to_tell": 3}, "on_each_pair's_order": {"agree": 0, "disagree": 0, "too_close_to_tell": 3}, "mean_difference": 0.0, "mean_absolute_difference_as_percent_of_the_mean_size": null, "mean_absolute_difference_in_changes_between_members_as_percent_of_their_mean_size": null}}}, {"quantity": "the polar phase's gap, in eV", "methods_and_checks": ["DFT, from structures that the learned potential PET-MAD proposed. Each semilocal functional has its own relaxations, and any other method is a single point on those of r²SCAN+rVV10. A film is a bulk cell, strained from its own composition's stress-free polar phase. The gap counts a defect's level. The nearest checks against measurements follow. The HSE06 gap, against a film of Hf0.5Zr0.5O2: 6% too high on 1 value (mark 10%). This met our marks."], "members": [{"member": "Hf0.5Zr0.5O2", "r²SCAN+rVV10": 3.79, "r²SCAN": 3.86, "PBEsol": 3.39, "LDA": 3.35, "HSE06": 4.9}, {"member": "HfO2", "r²SCAN+rVV10": 3.82, "r²SCAN": 3.91, "PBEsol": 3.42, "LDA": 3.38, "HSE06": 4.94}, {"member": "ZrO2", "r²SCAN+rVV10": 3.73, "r²SCAN": 3.8, "PBEsol": 3.34, "LDA": 3.32, "HSE06": 4.84}], "agreement": {"margin": 0.03, "all methods": {"on_each_member's_sign": {"agree": 3, "disagree": 0}, "on_each_pair's_order": {"agree": 1, "disagree": 0, "too_close_to_tell": 2}}, "r²SCAN against r²SCAN+rVV10": {"on_each_member's_sign": {"agree": 3, "disagree": 0}, "on_each_pair's_order": {"agree": 2, "disagree": 0, "too_close_to_tell": 1}, "mean_difference": 0.0767, "mean_absolute_difference_as_percent_of_the_mean_size": 2.0, "mean_absolute_difference_in_changes_between_members_as_percent_of_their_mean_size": 22.2}, "PBEsol against r²SCAN+rVV10": {"on_each_member's_sign": {"agree": 3, "disagree": 0}, "on_each_pair's_order": {"agree": 2, "disagree": 0, "too_close_to_tell": 1}, "mean_difference": -0.397, "mean_absolute_difference_as_percent_of_the_mean_size": 10.5, "mean_absolute_difference_in_changes_between_members_as_percent_of_their_mean_size": 11.1}, "LDA against r²SCAN+rVV10": {"on_each_member's_sign": {"agree": 3, "disagree": 0}, "on_each_pair's_order": {"agree": 1, "disagree": 0, "too_close_to_tell": 2}, "mean_difference": -0.43, "mean_absolute_difference_as_percent_of_the_mean_size": 11.4, "mean_absolute_difference_in_changes_between_members_as_percent_of_their_mean_size": 33.3}, "HSE06 against r²SCAN+rVV10": {"on_each_member's_sign": {"agree": 3, "disagree": 0}, "on_each_pair's_order": {"agree": 2, "disagree": 0, "too_close_to_tell": 1}, "mean_difference": 1.11, "mean_absolute_difference_as_percent_of_the_mean_size": 29.5, "mean_absolute_difference_in_changes_between_members_as_percent_of_their_mean_size": 11.1}}}, {"quantity": "the barrier to uniform reversal by the tetragonal structure, in meV per formula unit", "methods_and_checks": ["DFT, from structures that the learned potential PET-MAD proposed. Each semilocal functional has its own relaxations, and any other method is a single point on those of r²SCAN+rVV10. A film is a bulk cell, strained from its own composition's stress-free polar phase. A barrier is its top over the starting state, so it leaves out the larger climb from any lower structure on the way. Barriers have no measured values. The nearest checks against measurements follow, for r²SCAN+rVV10. The steepest slope of a uniform reversal's energy against its polarisation, on the route where it's least, against the coercive fields along c of (111) HfO2 films with Ce, Y or Zr: 7.7 times as large on 5 values (mark 50%). This missed our marks. Films switch by nuclei and moving walls."], "members": [{"member": "Hf0.5Zr0.5O2", "r²SCAN+rVV10": 48.5, "r²SCAN": 48.3, "PBEsol": 45.9, "LDA": 42.4, "HSE06": 46.9}, {"member": "HfO2", "r²SCAN+rVV10": 68.9, "r²SCAN": 69.2, "PBEsol": 63.8, "LDA": 60.9, "HSE06": 64.9}, {"member": "ZrO2", "r²SCAN+rVV10": 32.2, "r²SCAN": 31.9, "PBEsol": 31.7, "LDA": 28.1, "HSE06": 31.6}], "agreement": {"margin": 2.0, "all methods": {"on_each_member's_sign": {"agree": 3, "disagree": 0}, "on_each_pair's_order": {"agree": 3, "disagree": 0}}, "r²SCAN against r²SCAN+rVV10": {"on_each_member's_sign": {"agree": 3, "disagree": 0}, "on_each_pair's_order": {"agree": 3, "disagree": 0}, "mean_difference": -0.0667, "mean_absolute_difference_as_percent_of_the_mean_size": 0.5, "mean_absolute_difference_in_changes_between_members_as_percent_of_their_mean_size": 1.6}, "PBEsol against r²SCAN+rVV10": {"on_each_member's_sign": {"agree": 3, "disagree": 0}, "on_each_pair's_order": {"agree": 3, "disagree": 0}, "mean_difference": -2.73, "mean_absolute_difference_as_percent_of_the_mean_size": 5.5, "mean_absolute_difference_in_changes_between_members_as_percent_of_their_mean_size": 12.5}, "LDA against r²SCAN+rVV10": {"on_each_member's_sign": {"agree": 3, "disagree": 0}, "on_each_pair's_order": {"agree": 3, "disagree": 0}, "mean_difference": -6.07, "mean_absolute_difference_as_percent_of_the_mean_size": 12.2, "mean_absolute_difference_in_changes_between_members_as_percent_of_their_mean_size": 10.6}, "HSE06 against r²SCAN+rVV10": {"on_each_member's_sign": {"agree": 3, "disagree": 0}, "on_each_pair's_order": {"agree": 3, "disagree": 0}, "mean_difference": -2.07, "mean_absolute_difference_as_percent_of_the_mean_size": 4.1, "mean_absolute_difference_in_changes_between_members_as_percent_of_their_mean_size": 9.3}}}, {"quantity": "the barrier to uniform reversal across the cation planes, in meV per formula unit", "methods_and_checks": ["DFT, from structures that the learned potential PET-MAD proposed. Each semilocal functional has its own relaxations, and any other method is a single point on those of r²SCAN+rVV10. A film is a bulk cell, strained from its own composition's stress-free polar phase. A barrier is its top over the starting state, so it leaves out the larger climb from any lower structure on the way. Barriers have no measured values. The nearest checks against measurements follow, for r²SCAN+rVV10. The steepest slope of a uniform reversal's energy against its polarisation, on the route where it's least, against the coercive fields along c of (111) HfO2 films with Ce, Y or Zr: 7.7 times as large on 5 values (mark 50%). This missed our marks. Films switch by nuclei and moving walls."], "members": [{"member": "Hf0.5Zr0.5O2", "r²SCAN+rVV10": 148.6, "r²SCAN": 159.2, "PBEsol": 150.0, "LDA": 149.5, "HSE06": 176.4}, {"member": "HfO2", "r²SCAN+rVV10": 165.1, "r²SCAN": 176.2, "PBEsol": 165.1, "LDA": 164.0, "HSE06": 191.4}, {"member": "ZrO2", "r²SCAN+rVV10": 134.8, "r²SCAN": 145.5, "PBEsol": 137.4, "LDA": 137.3, "HSE06": 164.9}], "agreement": {"margin": 2.0, "all methods": {"on_each_member's_sign": {"agree": 3, "disagree": 0}, "on_each_pair's_order": {"agree": 3, "disagree": 0}}, "r²SCAN against r²SCAN+rVV10": {"on_each_member's_sign": {"agree": 3, "disagree": 0}, "on_each_pair's_order": {"agree": 3, "disagree": 0}, "mean_difference": 10.8, "mean_absolute_difference_as_percent_of_the_mean_size": 7.2, "mean_absolute_difference_in_changes_between_members_as_percent_of_their_mean_size": 1.7}, "PBEsol against r²SCAN+rVV10": {"on_each_member's_sign": {"agree": 3, "disagree": 0}, "on_each_pair's_order": {"agree": 3, "disagree": 0}, "mean_difference": 1.33, "mean_absolute_difference_as_percent_of_the_mean_size": 0.9, "mean_absolute_difference_in_changes_between_members_as_percent_of_their_mean_size": 8.6}, "LDA against r²SCAN+rVV10": {"on_each_member's_sign": {"agree": 3, "disagree": 0}, "on_each_pair's_order": {"agree": 3, "disagree": 0}, "mean_difference": 0.767, "mean_absolute_difference_as_percent_of_the_mean_size": 1.0, "mean_absolute_difference_in_changes_between_members_as_percent_of_their_mean_size": 11.9}, "HSE06 against r²SCAN+rVV10": {"on_each_member's_sign": {"agree": 3, "disagree": 0}, "on_each_pair's_order": {"agree": 3, "disagree": 0}, "mean_difference": 28.1, "mean_absolute_difference_as_percent_of_the_mean_size": 18.8, "mean_absolute_difference_in_changes_between_members_as_percent_of_their_mean_size": 12.5}}}, {"quantity": "the barrier on the lowest free path found, in meV per formula unit", "methods_and_checks": ["DFT, from structures that the learned potential PET-MAD proposed. Each semilocal functional has its own relaxations, and any other method is a single point on those of r²SCAN+rVV10. A film is a bulk cell, strained from its own composition's stress-free polar phase. A barrier is its top over the starting state, so it leaves out the larger climb from any lower structure on the way. On a free path the rows of atoms needn't reverse in step, so its barrier depends on the cell's size. The main method is r²SCAN+rVV10. The other methods have only the saddle that is highest in the main one. Barriers have no measured values. The nearest checks against measurements follow, for r²SCAN+rVV10. The steepest slope of a uniform reversal's energy against its polarisation, on the route where it's least, against the coercive fields along c of (111) HfO2 films with Ce, Y or Zr: 7.7 times as large on 5 values (mark 50%). This missed our marks. Films switch by nuclei and moving walls."], "members": [{"member": "Hf0.5Zr0.5O2", "r²SCAN+rVV10": 41.9, "r²SCAN": 41.4, "PBEsol": 39.5, "LDA": 36.2, "HSE06": 40.1}, {"member": "HfO2", "r²SCAN+rVV10": 51.9, "r²SCAN": 44.2, "PBEsol": 41.0, "LDA": 49.1, "HSE06": 41.2}, {"member": "ZrO2", "r²SCAN+rVV10": 28.6, "r²SCAN": 28.6, "PBEsol": 27.9, "LDA": 24.1, "HSE06": 28.1}], "agreement": {"margin": 2.0, "all methods": {"on_each_member's_sign": {"agree": 3, "disagree": 0}, "on_each_pair's_order": {"agree": 2, "disagree": 0, "too_close_to_tell": 1}}, "r²SCAN against r²SCAN+rVV10": {"on_each_member's_sign": {"agree": 3, "disagree": 0}, "on_each_pair's_order": {"agree": 3, "disagree": 0}, "mean_difference": -2.73, "mean_absolute_difference_as_percent_of_the_mean_size": 6.7, "mean_absolute_difference_in_changes_between_members_as_percent_of_their_mean_size": 33.0}, "PBEsol against r²SCAN+rVV10": {"on_each_member's_sign": {"agree": 3, "disagree": 0}, "on_each_pair's_order": {"agree": 2, "disagree": 0, "too_close_to_tell": 1}, "mean_difference": -4.67, "mean_absolute_difference_as_percent_of_the_mean_size": 11.4, "mean_absolute_difference_in_changes_between_members_as_percent_of_their_mean_size": 43.8}, "LDA against r²SCAN+rVV10": {"on_each_member's_sign": {"agree": 3, "disagree": 0}, "on_each_pair's_order": {"agree": 3, "disagree": 0}, "mean_difference": -4.33, "mean_absolute_difference_as_percent_of_the_mean_size": 10.6, "mean_absolute_difference_in_changes_between_members_as_percent_of_their_mean_size": 12.4}, "HSE06 against r²SCAN+rVV10": {"on_each_member's_sign": {"agree": 3, "disagree": 0}, "on_each_pair's_order": {"agree": 2, "disagree": 0, "too_close_to_tell": 1}, "mean_difference": -4.33, "mean_absolute_difference_as_percent_of_the_mean_size": 10.6, "mean_absolute_difference_in_changes_between_members_as_percent_of_their_mean_size": 43.8}}}, {"quantity": "the polarisation that reverses by the tetragonal structure, in μC/cm²", "methods_and_checks": ["DFT, from structures that the learned potential PET-MAD proposed. Each semilocal functional has its own relaxations, and any other method is a single point on those of r²SCAN+rVV10. A film is a bulk cell, strained from its own composition's stress-free polar phase. The nearest checks against measurements follow, for r²SCAN+rVV10. The polarisation by the tetragonal route, against spontaneous ones inferred from Y-doped HfO2 films: 12% off on 3 values (mark 20%). This met our marks. That polarisation, against √3 times the remanent one of (111) HfO2 films with Ce, Y or Zr: 2.1 times as large on 5 values (mark 20%); the changes are 46% off; 2 of 2 go the right way. This missed our marks. A remanent value counts only the part of a film that is polar and switches."], "members": [{"member": "Hf0.5Zr0.5O2", "r²SCAN+rVV10": 48.8, "r²SCAN": 47.1, "PBEsol": 49.4, "LDA": 51.3}, {"member": "HfO2", "r²SCAN+rVV10": 49.0, "r²SCAN": 47.4, "PBEsol": 49.6, "LDA": 51.7}, {"member": "ZrO2", "r²SCAN+rVV10": 48.0, "r²SCAN": 46.2, "PBEsol": 48.8, "LDA": 50.3}], "agreement": {"margin": 0.3, "all methods": {"on_each_member's_sign": {"agree": 3, "disagree": 0}, "on_each_pair's_order": {"agree": 2, "disagree": 0, "too_close_to_tell": 1}}, "r²SCAN against r²SCAN+rVV10": {"on_each_member's_sign": {"agree": 3, "disagree": 0}, "on_each_pair's_order": {"agree": 2, "disagree": 0, "too_close_to_tell": 1}, "mean_difference": -1.7, "mean_absolute_difference_as_percent_of_the_mean_size": 3.5, "mean_absolute_difference_in_changes_between_members_as_percent_of_their_mean_size": 20.0}, "PBEsol against r²SCAN+rVV10": {"on_each_member's_sign": {"agree": 3, "disagree": 0}, "on_each_pair's_order": {"agree": 2, "disagree": 0, "too_close_to_tell": 1}, "mean_difference": 0.667, "mean_absolute_difference_as_percent_of_the_mean_size": 1.4, "mean_absolute_difference_in_changes_between_members_as_percent_of_their_mean_size": 20.0}, "LDA against r²SCAN+rVV10": {"on_each_member's_sign": {"agree": 3, "disagree": 0}, "on_each_pair's_order": {"agree": 2, "disagree": 0, "too_close_to_tell": 1}, "mean_difference": 2.5, "mean_absolute_difference_as_percent_of_the_mean_size": 5.1, "mean_absolute_difference_in_changes_between_members_as_percent_of_their_mean_size": 40.0}}}, {"quantity": "the polarisation that reverses across the cation planes, in μC/cm²", "methods_and_checks": ["DFT, from structures that the learned potential PET-MAD proposed. Each semilocal functional has its own relaxations, and any other method is a single point on those of r²SCAN+rVV10. A film is a bulk cell, strained from its own composition's stress-free polar phase. The nearest checks against measurements follow, for r²SCAN+rVV10. The polarisation by the tetragonal route, against spontaneous ones inferred from Y-doped HfO2 films: 12% off on 3 values (mark 20%). This met our marks. That polarisation, against √3 times the remanent one of (111) HfO2 films with Ce, Y or Zr: 2.1 times as large on 5 values (mark 20%); the changes are 46% off; 2 of 2 go the right way. This missed our marks. A remanent value counts only the part of a film that is polar and switches."], "members": [{"member": "Hf0.5Zr0.5O2", "r²SCAN+rVV10": 66.5, "r²SCAN": 67.7, "PBEsol": 66.4, "LDA": 66.4}, {"member": "HfO2", "r²SCAN+rVV10": 67.5, "r²SCAN": 68.5, "PBEsol": 67.1, "LDA": 67.0}, {"member": "ZrO2", "r²SCAN+rVV10": 66.6, "r²SCAN": 67.8, "PBEsol": 66.4, "LDA": 66.8}], "agreement": {"margin": 0.3, "all methods": {"on_each_member's_sign": {"agree": 3, "disagree": 0}, "on_each_pair's_order": {"agree": 1, "disagree": 0, "too_close_to_tell": 2}}, "r²SCAN against r²SCAN+rVV10": {"on_each_member's_sign": {"agree": 3, "disagree": 0}, "on_each_pair's_order": {"agree": 2, "disagree": 0, "too_close_to_tell": 1}, "mean_difference": 1.13, "mean_absolute_difference_as_percent_of_the_mean_size": 1.7, "mean_absolute_difference_in_changes_between_members_as_percent_of_their_mean_size": 20.0}, "PBEsol against r²SCAN+rVV10": {"on_each_member's_sign": {"agree": 3, "disagree": 0}, "on_each_pair's_order": {"agree": 2, "disagree": 0, "too_close_to_tell": 1}, "mean_difference": -0.233, "mean_absolute_difference_as_percent_of_the_mean_size": 0.3, "mean_absolute_difference_in_changes_between_members_as_percent_of_their_mean_size": 30.0}, "LDA against r²SCAN+rVV10": {"on_each_member's_sign": {"agree": 3, "disagree": 0}, "on_each_pair's_order": {"agree": 1, "disagree": 0, "too_close_to_tell": 2}, "mean_difference": -0.133, "mean_absolute_difference_as_percent_of_the_mean_size": 0.4, "mean_absolute_difference_in_changes_between_members_as_percent_of_their_mean_size": 70.0}}}]}